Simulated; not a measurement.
{"formula": "NaErS2", "space_group": "R-3m", "property": "self-trapping of a carrier as a small polaron", "of": {"carrier": "electron"}, "method": {"name": "r²SCAN supercell at one k-point, searched from several distortions in PBEsol, with the carrier's self-interaction avoided by taking its energy from an orbital of the distorted, neutral cell and its forces from a run with a twentieth of it", "program": "VASP 6.6.1, with our DFT code for the permittivities", "known_error": "In 34 cases in oxides and halides, of which only three were free holes, it agreed with measurement on whether a carrier traps itself."}, "notes": ["A starting distortion around a single atom was calculated for Er, and for no other element. The 4f shell of Er is frozen, so the electron can't go into it here. If it does in the real crystal, it is trapped more deeply.", "The remaining notes are on the crystal's structure and ground state.", "Er is calculated as trivalent, with its 4f electrons held in the core, so their moment and levels are left out. Its PAW file is pslibrary's, regenerated with an added f projector that was set by agreement with VASP.", "The gap in r²SCAN is usually too narrow, but the 4f levels that are left out, above all Pr's and Tb's, can really lie inside a wide gap, and make the real one narrower still."], "caution": "The crystal's structure or ground state is in some doubt; see the notes after the results.", "structure": {"cell": {"a": 3.931, "c": 19.821}, "sites": [["Na", "3a", 0, 0, 0], ["Er", "3b", 0, 0, 0.5], ["S", "6c", 0, 0, 0.2421]], "relaxed_in": "r²SCAN", "starting_structure": "a measured one from the Crystallography Open Database"}, "values": {"trapping_energy_eV": 0.0}, "ground_state": {"method": "r²SCAN", "program": "our DFT code", "energy_above_hull_meV_per_atom": 0, "magnetic_order_without_4f_moments": "none"}, "notes_on_the_results": {"notes": ["The supercell has 48 atoms, and its images lie 10.5 Å apart. In that cell, at one mean-value k-point, away from Γ, VASP relaxed two starting distortions with PBEsol, in which none bound the electron, and then the likeliest of them with r²SCAN. In r²SCAN, at that k-point, the undistorted cell's lowest empty orbital is 93% on Er and 7% on S, counting only what lies within spheres about the atoms, which would miss much of it if it is s-like.", "No self-trapped electron was found. From the likeliest starting structure it spread too far to count as localised in both functionals, even when the forces that it exerts on the atoms were artificially increased. So the trapping energy is given as 0. A large polaron, wider than the cell, isn't ruled out.", "The remaining notes are on the crystal's structure and ground state.", "Learned potentials relaxed some other structures of this formula and put them higher, and DFT didn't calculate them, so one may still be lower."]}, "run_times": {"this_property": ["Our DFT code, r²SCAN single point (4 atoms, 108 k-points): 6 s on 4 vCPUs (Intel Xeon).", "Our DFT code, r²SCAN DFPT Γ-point phonons, permittivity and Born charges with their ground state (4 atoms, 108 k-points, 256-point k-mesh for the field's response in a reduced basis, 400-point k-mesh for the sum of the electric susceptibility): 86 s on 4 vCPUs (AMD EPYC)."]}}